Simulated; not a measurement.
{"title": "HF replacing Cl on (*N)₂(*NH)SiCl, on β-Si₃N₄(0001) with 6.0 NH₂ and 6.0 NH per nm²", "sort": "exchange of an end group", "process": "chemical etching, by neutral molecules or atoms in a vacuum, with no ions, light or solvent", "equation": "(*N)₂(*NH)SiCl + HF(g) → (*N)₂(*NH)SiF + HCl(g)", "notation": "A star marks an atom that is bound to the rest of the solid, a dot a dangling bond, and (g) one molecule or atom in the gas.", "surface": "β-Si₃N₄(0001) with 6.0 NH₂ and 6.0 NH per nm². On the reacting Si atom, Cl took the place of NH₂.", "molecules": ["HF, hydrogen fluoride"], "series": [{"series": "A molecule breaks one of a surface atom's bonds (the proton's relay: none; the surface: β-Si₃N₄(0001) with 6.0 NH₂ and 6.0 NH per nm²; the site: 1; the bond: to Cl; the atom's end groups: Cl; the atom's bonds to the solid: 3)", "what_changes": "the etchant", "here": "HF"}, {"series": "A molecule breaks one of a surface atom's bonds (the etchant: HF; the surface: β-Si₃N₄(0001) with 6.0 NH₂ and 6.0 NH per nm²; the site: 1; the bond: to Cl; the atom's end groups: Cl; the atom's bonds to the solid: 3)", "what_changes": "the proton's relay", "here": "none"}, {"series": "A molecule breaks one of a surface atom's bonds (the etchant: HF; the proton's relay: none; the surface: β-Si₃N₄(0001) with 6.0 NH₂ and 6.0 NH per nm²; the site: 1; the atom's bonds to the solid: 3; the kind of bond: an end group's)", "what_changes": "the atom's end groups", "here": "Cl, bond to Cl"}, {"series": "A molecule breaks one of a surface atom's bonds (the etchant: HF; the proton's relay: none; the atom's end groups: Cl; the atom's bonds to the solid: 3; the kind of bond: an end group's)", "what_changes": "the surface and its site", "here": "β-Si₃N₄(0001) with 6.0 NH₂ and 6.0 NH per nm²; site 1; (*N)₂(*NH)SiCl; bond to Cl"}], "method": {"slab": "The slab was cut from the bulk crystal, with five atomic planes. Its lowest layers are held at the bulk's places, and their cut bonds are capped with H. Its top was annealed with the learned potential PET-MAD-S 1.6, and r²SCAN+rVV10 then chose among several forms. For this record DFT relaxed all but the 60 held atoms of the slab's 157 (Si₄₅N₆₈H₄₃Cl), in a periodic cell of 13.16 by 13.16 Å at 120° (1.50 nm²) that is 25 Å high. The cell's sides and the held atoms' places were set beforehand, with our DFT code, another plane-wave PAW code.", "dft": "Plane-wave PAW DFT in VASP 6.6.1, with a cutoff of 500 eV, the Γ point alone, Gaussian smearing of 0.01 eV and a dipole correction. Each gas is one molecule in a box, at the same cutoff. The PAW datasets are VASP's Cl_h, F_GW_new, H_GW, N_GW_new and Si, whose projectors are applied in real space on slabs. Structures were converged on r²SCAN+rVV10's own forces, to 0.03 eV/Å unless a doubt says otherwise, by our optimiser, in which a learned potential only chooses the next point. Each energy is then a single point from a fresh start, with its total moment held at a whole number. Where a closed shell on a slab had orbitals that polarise easily, or a narrow gap, a start with opposed moments was tried too, and a triplet if that won, if the gap was narrow or, in r²SCAN+rVV10, if one atom had filled and empty levels close together. A molecule with a small gap was tried at other total moments. Other methods began from r²SCAN+rVV10's moments, and on a slab kept an open shell's total. The lowest state is given, and that search can miss a lower one. The values in HSE06-D3(BJ), rev-vdW-DF2 and RPBE are such single points on r²SCAN+rVV10's structures, and not those methods' own minima or saddles. RPBE has no dispersion term, so can put a state that dispersion binds, as it does a large adsorbed molecule, far too high. Short launches in RPBE start each run, seed its spins, and print the charges of r²SCAN+rVV10's orbitals, which they then hold still. Their energies and forces, of which VASP can warn, aren't used. HSE06's exact exchange is on VASP's coarser grid (PRECFOCK = Fast), which by an estimate puts about 1% of such cases off by 0.02 to 0.05 eV, or over 10% of a small value.", "search": "Paths were searched with the potential PET-MAD (PET-MAD-S 1.6, learned from r²SCAN without spin), with D3(BJ) added. From 1 choice of reacting atoms it relaxed 152 poses with the bonds half made, tried to climb from 2 of them to saddles, and drove the bonds from 16 other starts, and found 16 paths, repeats included. 3 of the lowest paths were then tried in DFT. The record gives one that runs downhill from the gas if there is one, and otherwise the lowest, preferring those without side reactions. Each saddle has a negative curvature in DFT, and was followed down on both sides. A lower path, or another reaction altogether, may exist. Any barrier between the gas and the path's start wasn't searched for in DFT. Beside those counts, a second search from 22 new starts, with another learned potential, offered DFT one further path. The path that is given came from it. The lowest product was also sought by a second search, from new starts. Adsorbed forms were then sought again, by 114 relaxations on PET-MAD, this time also keeping those in which a proton passes to a base. Some began on the nearby NH₂ groups, which was only tried for hydrogen halides. DFT relaxed none of the new forms. DFT also relaxed an adsorbed form that an earlier search had met on this surface, for this step or another. That gave the adsorbed complex, in which the gas lies 5.2 Å from the nearest of the surface's reacting atoms.", "clusters": "A value “on a cluster” is the slab's in HSE06-D3(BJ), plus the named method's less HSE06-D3(BJ)'s on H7ClFN3Si, which is cut from each structure around the reacting atoms, with H on its 5 cut bonds. A gas is its own cluster. Those runs are PySCF's, all-electron and scalar-relativistic (X2C), with density fitting and no counterpoise correction. The functionals are in x2c-TZVPPall with added diffuse functions, and the VV10 and rVV10 terms are evaluated on densities that were converged without them. CCSD(T) is on restricted Hartree–Fock orbitals in x2c-TZVPPall, with a frozen core, and without the empty natural orbitals that MP2 and HSE06 hardly fill. MP2 adds those orbitals and the step to x2c-QZVPPall with diffuse functions, without extrapolating. Whatever the cluster leaves out, such as most of a molecule's binding by dispersion, stays the hybrid's. As a test of the cut, the change from r²SCAN+rVV10 to HSE06-D3(BJ) in the barrier differs by 0.02 eV between cluster and slab, or 1% of that value. In six steps of deposition, ωB97M-V's values on a cluster lay a mean 0.07 eV (6%) from its values on the whole slab in our DFT code, mostly binding more, and 0.19 eV (25%) for one adsorption.", "zero_point_terms": "They are harmonic, from the vibrations of 8 atoms at and around the reacting bonds, with all the others held. DFT's are from central differences of 0.03 Å, which soften the turning of an X–H, so that a free H₂'s or HF's reads up to about 200i cm⁻¹. "}, "known_errors": ["Where 17 saddles from the same search were set against experiments, mostly for small molecules on silicon and metals, r²SCAN+rVV10's energy from the gas was off by 0.38 eV on average (70% of their mean size), and too low in 16. Against seven measured activation energies of eliminations from silanes, halodisilanes and germanes in the gas, r²SCAN+rVV10 with zero-point terms was off by 0.18 eV on average (8%), and missed our mark on the changes between like reactions (0.28 eV off, or about 100% of their mean size). On those molecules ωB97M-V (7%) and CCSD(T) (5%) met our marks. The highest step of one atom's removal didn't predict the measured activation energies of eight whole etches of Si and SiO₂, and missed our mark. Three of those, all by halogens or their atoms, had a stage for which no path to a stable product was found, and the other five were off by 0.8 eV on average (about 80%). These checks, and any counts of repeated searches, are from calculations in our DFT code, another code. The quickest 26 of 28 steps that were searched afresh in both codes had the same sort of outcome, though in one a search found only a part of the path. Their r²SCAN+rVV10 barriers and other energies differed by a mean 0.018 eV (under 2%), and by at most 0.05 eV but for two reaction energies (0.13 and 0.28 eV), whose searches probably found different products. The other 2 weren't compared.", "In a random 44 steps with a whole barrier, a harder search from another seed moved that by a mean 0.04 eV (3%), and lowered no highest saddle by over 0.05 eV, but in two it found only a barrier 0.3 or 0.5 eV (5 or 48%) higher. Of eight with a partial or stray path, it lowered one by 1.05 eV (75% of those barriers' mean). Of 11 with no barrier, it gave a saddle in one. ", "Energies are electronic ones, extrapolated to no smearing, with no zero-point, thermal or entropy terms and no spin–orbit coupling. They hold for this slab and coverage, and the slab's size wasn't varied for this case.", "A lower adsorbed form may still lie nearby. "], "doubts": ["The crystal's own narrow channels run straight through the slab, to its held back."], "reacting_bonds": {"mechanism_searched": "The reacting Si atom gains F, and the Cl atom from which it parts gains H.", "site_and_mechanism": "directly", "bonds_to_form": ["Si85–F158", "Cl157–H159"], "bonds_to_break": ["F158–H159", "Si85–Cl157"]}, "outcome": "One saddle was found on the path.", "values": [{"quantity": "barrier", "definition": "The energy of the saddle less that of the adsorbed complex. The path itself starts 0.30 eV above the latter, and no barrier between those two was calculated.", "eV": {"r²SCAN+rVV10": 1.74, "CCSD(T) on a cluster": 2.08, "HSE06-D3(BJ)": 1.85, "rev-vdW-DF2": 1.63, "RPBE": 1.53, "ωB97M-V on a cluster": 1.9}, "agreement": "The slab's 3 methods with dispersion span 0.22 eV, or 13% of r²SCAN+rVV10's value.", "zero_point_term_to_add_eV": {"r²SCAN+rVV10": -0.03}}, {"quantity": "saddle's energy from the gas", "definition": "The energy of the saddle less that of the reactants apart. It's negative where the saddle lies below the gas's level.", "eV": {"r²SCAN+rVV10": 0.92, "CCSD(T) on a cluster": 1.32, "HSE06-D3(BJ)": 1.09, "rev-vdW-DF2": 0.86, "RPBE": 1.05, "ωB97M-V on a cluster": 1.12}, "agreement": "The slab's 3 methods with dispersion agree on the sign, and span 0.23 eV, or 25% of r²SCAN+rVV10's value. RPBE, without dispersion, has the same sign as r²SCAN+rVV10.", "zero_point_term_to_add_eV": {"r²SCAN+rVV10": 0.02}}, {"quantity": "reverse barrier", "definition": "The energy of the saddle less that of the path's end.", "eV": {"r²SCAN+rVV10": 1.89, "CCSD(T) on a cluster": 2.21, "HSE06-D3(BJ)": 1.9, "rev-vdW-DF2": 1.71, "RPBE": 1.8, "ωB97M-V on a cluster": 1.99}, "agreement": "The slab's 3 methods with dispersion span 0.19 eV, or 10% of r²SCAN+rVV10's value.", "zero_point_term_to_add_eV": {"r²SCAN+rVV10": 0.01}}, {"quantity": "adsorption energy", "definition": "The energy of the adsorbed complex less that of the reactants apart. It's negative where the gas binds, before it reacts. Only places near the reacting sites were searched.", "eV": {"r²SCAN+rVV10": -0.82, "CCSD(T) on a cluster": -0.76, "HSE06-D3(BJ)": -0.76, "rev-vdW-DF2": -0.77, "RPBE": -0.47, "ωB97M-V on a cluster": -0.77}, "agreement": "The slab's 3 methods with dispersion agree on the sign, and span 0.06 eV, or 7% of r²SCAN+rVV10's value. RPBE, without dispersion, has the same sign as r²SCAN+rVV10.", "zero_point_term_to_add_eV": {"r²SCAN+rVV10": 0.05}}, {"quantity": "reaction energy", "definition": "The energy of the products apart less that of the reactants apart. It's negative where the step releases energy. The surface after was relaxed from this path's end, and may not be in its lowest form.", "eV": {"r²SCAN+rVV10": -0.58, "CCSD(T) on a cluster": -0.53, "HSE06-D3(BJ)": -0.42, "rev-vdW-DF2": -0.5, "RPBE": -0.68, "ωB97M-V on a cluster": -0.5}, "agreement": "The slab's 3 methods with dispersion agree on the sign, and span 0.16 eV, or 28% of r²SCAN+rVV10's value. RPBE, without dispersion, has the same sign as r²SCAN+rVV10.", "zero_point_term_to_add_eV": {"r²SCAN+rVV10": -0.03}}, {"quantity": "reaction energy before anything leaves", "definition": "The energy of the path's end less that of the reactants apart.", "eV": {"r²SCAN+rVV10": -0.96, "CCSD(T) on a cluster": -0.89, "HSE06-D3(BJ)": -0.81, "rev-vdW-DF2": -0.84, "RPBE": -0.74, "ωB97M-V on a cluster": -0.87}, "agreement": "The slab's 3 methods with dispersion agree on the sign, and span 0.15 eV, or 16% of r²SCAN+rVV10's value. RPBE, without dispersion, has the same sign as r²SCAN+rVV10.", "zero_point_term_to_add_eV": {"r²SCAN+rVV10": 0.01}}, {"quantity": "desorption energy of what leaves", "definition": "The energy of the products apart less that of the path's end. It includes the surface's relaxation afterwards, and no barrier to it was searched for.", "eV": {"r²SCAN+rVV10": 0.38, "CCSD(T) on a cluster": 0.36, "HSE06-D3(BJ)": 0.39, "rev-vdW-DF2": 0.35, "RPBE": 0.07, "ωB97M-V on a cluster": 0.37}, "agreement": "The slab's 3 methods with dispersion agree on the sign, and span 0.04 eV, or 11% of r²SCAN+rVV10's value. RPBE, without dispersion, has the same sign as r²SCAN+rVV10.", "zero_point_term_to_add_eV": {"r²SCAN+rVV10": -0.04}}], "rate_constants": {"about": "log₁₀ of rates in s⁻¹ over one saddle at one site, by harmonic transition-state theory. Each takes its method's energies, and r²SCAN+rVV10's quantum vibrations of the atoms that the zero-point terms cover, with those under 50 cm⁻¹ raised to that. The spread is that of the methods with dispersion. It isn't the whole error, since tunnelling, other paths, anharmonic motion and the other atoms' entropy are left out. None is given where a barrier is too low for the theory, or from a molecule that the method binds by under 3kT. They haven't been checked against measurements, and aren't rates of growth or etching.", "tables": [{"of": "From the gas over the saddle. It's for a free site and an ideal gas at 1 Torr, and holds while adsorbed molecules mostly desorb again. None is given where they would mostly fill the site.", "rates": [{"celsius": 250, "log10_per_second": {"r²SCAN+rVV10": -5.7, "CCSD(T) on a cluster": -9.6, "HSE06-D3(BJ)": -7.3, "rev-vdW-DF2": -5.1, "RPBE": -7.0, "ωB97M-V on a cluster": -7.6}, "spread_in_decades": 4.5}, {"celsius": 600, "log10_per_second": {"r²SCAN+rVV10": -2.0, "CCSD(T) on a cluster": -4.3, "HSE06-D3(BJ)": -3.0, "rev-vdW-DF2": -1.7, "RPBE": -2.8, "ωB97M-V on a cluster": -3.2}, "spread_in_decades": 2.6}]}, {"of": "From the adsorbed complex over the saddle. The molecule can desorb instead, so this doesn't rank gases by how readily they react.", "rates": [{"celsius": 25, "log10_per_second": {"r²SCAN+rVV10": -16.1, "CCSD(T) on a cluster": -21.8, "HSE06-D3(BJ)": -17.9, "rev-vdW-DF2": -14.3, "RPBE": -12.4, "ωB97M-V on a cluster": -18.7}, "spread_in_decades": 7.5}, {"celsius": 250, "log10_per_second": {"r²SCAN+rVV10": -3.4, "CCSD(T) on a cluster": -6.6, "HSE06-D3(BJ)": -4.4, "rev-vdW-DF2": -2.3, "RPBE": -1.3, "ωB97M-V on a cluster": -4.9}, "spread_in_decades": 4.3}, {"celsius": 600, "log10_per_second": {"r²SCAN+rVV10": 3.4, "CCSD(T) on a cluster": 1.5, "HSE06-D3(BJ)": 2.8, "rev-vdW-DF2": 4.0, "RPBE": 4.7, "ωB97M-V on a cluster": 2.5}, "spread_in_decades": 2.5}]}, {"of": "Backwards from the path's end over the saddle. The molecule can desorb instead, so this doesn't rank gases by how readily they react.", "rates": [{"celsius": 25, "log10_per_second": {"r²SCAN+rVV10": -19.7, "CCSD(T) on a cluster": -25.1, "HSE06-D3(BJ)": -19.9, "rev-vdW-DF2": -16.7, "RPBE": null, "ωB97M-V on a cluster": -21.4}, "spread_in_decades": 8.4}, {"celsius": 250, "log10_per_second": {"r²SCAN+rVV10": -5.9, "CCSD(T) on a cluster": -9.0, "HSE06-D3(BJ)": -6.0, "rev-vdW-DF2": -4.2, "RPBE": null, "ωB97M-V on a cluster": -6.9}, "spread_in_decades": 4.8}, {"celsius": 600, "log10_per_second": {"r²SCAN+rVV10": 1.4, "CCSD(T) on a cluster": -0.5, "HSE06-D3(BJ)": 1.3, "rev-vdW-DF2": 2.4, "RPBE": null, "ωB97M-V on a cluster": 0.8}, "spread_in_decades": 2.9}]}]}, "notes": ["A separate search over sites and conformers found no product of this equation alone that lies more than 0.05 eV below this path's."], "states": {"about": "All of these are r²SCAN+rVV10's, unless a key names another method. An atom's number is its place in the cell, and a bonded neighbour is any atom within about 1.3 times the sum of the covalent radii, which at a saddle can be a mere contact. Energies count from the surface before the step, with any arriving gas far away. An imaginary wavenumber is from DFT's curvature along a direction that the optimiser's model gave, so its size is roughly a lower limit. Stiff vibrations are the harmonic ones above 1300 cm⁻¹, of the atoms around the reacting bonds alone. A slab's gap and edges are those of the whole thin slab at its k-points, surface states and underside included, so they aren't the material's own. Where a molecule has no bound empty level, its LUMO is a state of its box. The dipole is the whole cell's, and is positive where its positive end is on top. Bader's charges are from VASP's smooth valence density, in basins that critic2 found, and in tests lay up to 0.23 e from those of our DFT code (about 6% of Si's, and 10% of H's). ", "in_order": [{"state": "the surface before the step", "is": "a minimum", "lengths_Å": {"Si85–Cl157": 2.1}, "stiff_vibrations_per_cm": [3387], "bonded_neighbours_Å": {"Si85": "N99 1.69, N94 1.71, N79 1.72, Cl157 2.10", "Cl157": "Si85 2.10"}, "bader_charges_e": {"Si85": 3.05, "Cl157": -0.79}, "gap_eV": {"r²SCAN+rVV10": 3.91, "HSE06-D3(BJ)": 4.36}, "band_edges_from_the_vacuum_eV": {"r²SCAN+rVV10": {"highest_filled": -4.51, "lowest_empty": -0.6}, "HSE06-D3(BJ)": {"highest_filled": -5.13, "lowest_empty": -0.77}}, "dipole_e_Å": 0.53}, {"state": "the arriving gas", "is": "a molecule of HF", "lengths_Å": {"F158–H159": 0.92}, "stiff_vibrations_per_cm": [4055], "bonded_neighbours_Å": {"F158": "H159 0.92", "H159": "F158 0.92"}, "bader_charges_e": {"F158": -0.77, "H159": 0.77}, "homo_lumo_gap_eV": {"r²SCAN+rVV10": 9.72, "HSE06-D3(BJ)": 10.73}}, {"state": "the adsorbed complex", "is": "a minimum off the path, the lowest that was found with the gas whole, which may lie at another site", "energy_eV": -0.82, "lengths_Å": {"F158–H159": 1.05, "H159–N150": 1.41, "F158–H131": 1.99}, "stiff_vibrations_per_cm": [1801, 3377], "bonded_neighbours_Å": {"H131": "N98 1.02", "N150": "H153 1.02, H156 1.03, Si93 1.77", "F158": "H159 1.05", "H159": "F158 1.05"}, "bader_charges_e": {"H131": 0.5, "N150": -1.62, "F158": -0.81, "H159": 0.68, "sum over the atoms from the gas": -0.14}, "gap_eV": {"r²SCAN+rVV10": 4.21, "HSE06-D3(BJ)": 4.72}, "dipole_e_Å": 0.15}, {"state": "the path's start", "is": "a minimum", "energy_eV": -0.52, "lengths_Å": {"Si85–F158": 3.88, "Cl157–H159": 2.06, "F158–H159": 0.95, "Si85–Cl157": 2.14}}, {"state": "the saddle", "is": "a saddle", "energy_eV": 0.92, "lengths_Å": {"Si85–F158": 2.7, "Cl157–H159": 1.79, "F158–H159": 1.0, "Si85–Cl157": 3.61}, "angles_deg": {"H159–F158–Si85": 90, "Cl157–Si85–F158": 50, "F158–H159–Cl157": 168, "Si85–Cl157–H159": 52}, "stiff_vibrations_per_cm": [2656, 3423], "bonded_neighbours_Å": {"Si85": "N99 1.65, N94 1.66, N79 1.67", "Cl157": "none", "F158": "H159 1.00", "H159": "F158 1.00"}, "bader_charges_e": {"Si85": 2.95, "Cl157": -0.74, "F158": -0.82, "H159": 0.71}, "gap_eV": {"r²SCAN+rVV10": 2.86, "HSE06-D3(BJ)": 3.78}, "dipole_e_Å": -0.14}, {"state": "the path's end", "is": "a minimum", "energy_eV": -0.96, "lengths_Å": {"Si85–F158": 1.62, "Cl157–H159": 1.29, "F158–H159": 1.87, "Si85–Cl157": 4.68}, "stiff_vibrations_per_cm": [2778, 3370], "bonded_neighbours_Å": {"Si85": "F158 1.62, N99 1.69, N94 1.71, N79 1.71", "Cl157": "H159 1.29", "F158": "Si85 1.62", "H159": "Cl157 1.29"}, "bader_charges_e": {"Si85": 3.14, "Cl157": -0.4, "F158": -0.87, "H159": 0.39}, "gap_eV": {"r²SCAN+rVV10": 3.99, "HSE06-D3(BJ)": 4.45}, "dipole_e_Å": 0.35}, {"state": "the surface after the step", "is": "a minimum", "lengths_Å": {"Si85–F158": 1.61}, "stiff_vibrations_per_cm": [3375], "bonded_neighbours_Å": {"Si85": "F158 1.61, N99 1.70, N94 1.71, N79 1.72", "F158": "Si85 1.61"}, "bader_charges_e": {"Si85": 3.15, "F158": -0.87}, "gap_eV": {"r²SCAN+rVV10": 3.86, "HSE06-D3(BJ)": 4.3}, "band_edges_from_the_vacuum_eV": {"r²SCAN+rVV10": {"highest_filled": -4.42, "lowest_empty": -0.56}, "HSE06-D3(BJ)": {"highest_filled": -5.04, "lowest_empty": -0.74}}, "dipole_e_Å": 0.6}, {"state": "the leaving gas", "is": "a molecule of HCl", "lengths_Å": {"Cl157–H159": 1.28}, "stiff_vibrations_per_cm": [2972], "bonded_neighbours_Å": {"Cl157": "H159 1.28", "H159": "Cl157 1.28"}, "bader_charges_e": {"Cl157": -0.29, "H159": 0.29}, "homo_lumo_gap_eV": {"r²SCAN+rVV10": 7.8, "HSE06-D3(BJ)": 8.31}}]}, "structures": {"about": "Positions in Å of the reacting groups and the atoms that hold them, with the vacuum along +z. The minima and saddles are r²SCAN+rVV10's. The slab is periodic in its plane, so two bonded atoms may be printed a cell apart.", "the path's start": "N79 1.96 1.38 11.56; Si85 1.52 2.26 12.96; N94 2.19 3.81 13.15; N99 -0.16 2.42 12.94; Cl157 2.01 1.30 14.80; F158 2.20 3.80 16.45; H159 2.13 3.02 15.92", "the saddle": "N79 1.99 1.40 11.52; Si85 1.49 2.38 12.78; N94 2.21 3.81 13.20; N99 -0.16 2.40 12.92; Cl157 3.35 0.72 15.39; F158 0.93 2.08 15.41; H159 1.78 1.58 15.54", "the path's end": "N79 1.97 1.38 11.54; Si85 1.54 2.24 12.95; N94 2.19 3.81 13.17; N99 -0.15 2.40 12.95; Cl157 2.03 -0.56 16.68; F158 2.02 1.42 14.27; H159 1.92 0.06 15.54"}, "run_times": ["search for the step's paths with the learned potential PET-MAD and D3(BJ) (159 atoms): 4,118 s on 16 vCPUs (Intel Xeon).", "starts for a second search with the learned potential PET-MAD and D3(BJ) (159 atoms): 410 s on 8 vCPUs (AMD EPYC).", "searches for saddles and their ends with a learned potential, and not DFT (159 atoms): 28 s on one shared H100.", "single points on a second search's paths with the learned potential PET-MAD and D3(BJ) (159 atoms): 107 s on 4 vCPUs (AMD EPYC).", "search for the lowest product with the learned potential PET-MAD and D3(BJ) (159 atoms): 432 s on 16 vCPUs (AMD EPYC).", "first guesses at the step's saddles with the learned potential PET-MAD and D3(BJ) (159 atoms): 477 s on 16 vCPUs (AMD EPYC).", "relaxations with a learned potential, and not DFT (157 atoms): 21 s on one shared H100.", "checks of the proposed structures with the learned potential PET-MAD and D3(BJ) (159 atoms): 54 s on 8 vCPUs (AMD EPYC).", "search for adsorbed complexes with the learned potential PET-MAD and D3(BJ) (159 atoms): 746 s on 16 vCPUs (AMD EPYC).", "single points of a molecule or a capped cluster in HSE06-D3(BJ), ωB97M-V, r²SCAN+rVV10, in a triple-zeta basis, in PySCF, 7 runs (2 to 13 atoms): 8 to 70 s each on 8 vCPUs (AMD EPYC).", "CCSD(T) of a molecule or a capped cluster in a triple-zeta basis, with MP2 in a quadruple-zeta one, in PySCF, 7 runs (2 to 13 atoms): 7 to 129 s each on 8 vCPUs (AMD EPYC)."]}